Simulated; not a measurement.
{"material": "amorphous Si₁₇Te₈₃", "nominal_atomic_percent": {"Si": 17.0, "Te": 83.0}, "how_its_cells_were_made": "A learned potential (a NEP) cooled 6 melts of about 100 atoms (starting temperature 1200 K) at 0.7 K/ps, under 0.3 GPa, and another, PET-MAD, annealed them. VASP, in r²SCAN+rVV10 without spin, then relaxed each glass's atoms and volume at 0 K. The melts were cooled under a load, which was chosen to bring six trial glasses near their measured densities. So fast a quench leaves more disorder than a real glass has, and the composition may really crystallise or unmix.", "cell": "Number 5 of 6. One cell's values scatter about the glass's.", "atoms_in_the_cell": {"Si": 17, "Te": 83}, "structure": {"method": "A learned potential's quench, last relaxed in r²SCAN+rVV10 by our DFT code.", "cubic_cell_side_angstrom": 15.328, "positions_angstrom": {"Si": [[7.26, 6.54, 5.16], [3.24, 11.41, 6.69], [12.06, 7.12, 14.79], [10.15, 2.84, 9.85], [13.69, 6.71, 5.92], [14.67, 7.4, 2.3], [0.66, 10.71, 0.96], [6.51, 10.35, 6.05], [4.31, 13.64, 14.8], [5.6, 3.64, 3.45], [1.81, 7.79, 12.06], [0.29, 7.92, 13.83], [7.92, 3.52, 2.91], [5.89, 7.9, 12.8], [1.77, 15.08, 10.17], [10.57, 2.0, 0.4], [10.57, 4.33, 12.7]], "Te": [[6.08, 4.85, 10.47], [4.7, 1.36, 4.05], [12.66, 11.02, 8.03], [9.76, 13.47, 6.13], [12.33, 8.7, 5.45], [13.7, 12.45, 10.22], [6.08, 6.35, 0.97], [1.12, 3.57, 14.19], [12.25, 3.03, 14.09], [9.04, 5.67, 3.65], [11.88, 13.45, 0.46], [6.74, 9.05, 14.93], [5.36, 1.42, 13.51], [9.96, 8.92, 1.94], [8.19, 11.22, 13.67], [13.21, 2.5, 6.02], [6.39, 12.62, 4.93], [14.41, 9.88, 2.78], [4.12, 4.47, 1.62], [3.46, 7.76, 4.71], [14.89, 10.36, 13.96], [11.92, 4.93, 5.95], [7.36, 8.2, 10.78], [0.39, 0.5, 4.5], [14.76, 6.24, 8.14], [3.04, 9.81, 0.82], [2.8, 2.06, 10.03], [2.05, 2.78, 5.35], [12.53, 13.84, 6.62], [11.51, 12.48, 11.88], [10.86, 9.74, 11.83], [13.68, 6.63, 12.93], [11.83, 1.67, 2.56], [0.93, 11.85, 7.65], [6.99, 10.94, 11.16], [0.59, 3.0, 1.52], [5.75, 5.45, 13.26], [0.48, 13.25, 1.08], [6.79, 0.3, 2.43], [6.47, 0.41, 9.92], [0.31, 6.22, 4.33], [9.82, 6.52, 13.8], [3.75, 1.97, 7.41], [11.57, 4.84, 10.41], [4.94, 9.99, 7.98], [8.81, 1.47, 4.09], [6.43, 14.12, 13.51], [8.9, 12.4, 8.59], [8.96, 9.75, 6.4], [13.78, 13.35, 4.2], [4.5, 12.13, 1.48], [3.3, 13.19, 10.83], [2.18, 13.98, 3.23], [11.78, 9.62, 15.27], [9.76, 15.01, 14.99], [1.91, 5.46, 11.11], [2.67, 10.39, 4.45], [1.27, 7.02, 0.65], [8.48, 3.45, 0.44], [7.34, 1.23, 7.45], [8.83, 14.39, 10.55], [15.0, 0.1, 11.58], [5.44, 4.9, 5.67], [4.05, 0.63, 0.52], [1.26, 8.3, 8.18], [8.67, 2.81, 11.95], [13.84, 2.1, 8.66], [8.27, 7.24, 7.35], [1.31, 14.6, 7.71], [14.06, 1.02, 1.0], [12.15, 8.71, 9.67], [3.88, 6.11, 9.31], [4.22, 13.74, 6.4], [8.63, 11.32, 2.01], [1.52, 0.9, 13.52], [8.79, 3.55, 7.83], [11.01, 12.68, 2.99], [0.51, 9.42, 10.58], [6.1, 8.63, 4.1], [12.62, 6.02, 1.68], [2.35, 12.88, 13.38], [3.83, 9.25, 12.18], [11.54, 0.74, 9.48]]}}, "density": {"method": "The volume that VASP's r²SCAN+rVV10 gave after the learned potential's quench.", "known_error": "It was about 4% under the measured density in 32 chalcogenide glasses and films.", "g_per_cm3": 5.1}, "thermal_conductivity": {"method": "Calculated by the harmonic theory of Allen and Feldman, in r²SCAN+rVV10 without spin, by our plane-wave PAW DFT code. That relaxed the cell's atoms again at its volume, to 0.003 eV/Å, and found its force constants by perturbation theory, at 300 eV and Γ. They were interpolated to 4×4×4 wavevectors. The long-ranged forces of the Born charges are left out in this cell, where the filled and empty levels at that k-point, which may be a defect's, lie within 0.5 eV, and the levels there are smeared by 0.05 eV. A mode's diffusivity sums its couplings to the others by the heat flux, and we gave that sum's delta function a Gaussian's standard deviation of 0.27 meV, which is four spacings of the lower half of the modes. The modes have Bose–Einstein statistics, and the structure is frozen at every temperature. Anharmonicity, the long free paths of sound waves, any electrons' heat and a film's interfaces are left out.", "known_error": "It usually reads low, and it failed its check on changes. For about 35 chalcogenide glasses and films at room temperature, it gave a median of about 0.75 of the measured value, and 0.6 to 1.15 for eight in ten. Most bulk selenides read about 0.7, as did Ge₂Sb₂Te₅, the best-measured film, while one laboratory's films and two Te-rich glasses mostly read high. It followed the changes among bulk Ge–Ga–Se glasses, but among like tellurides it did worse than assuming none. Other temperatures are unchecked, and many such glasses soften or crystallise below 600 K.", "cautions": ["Some of these results are doubtful; see the notes after them."], "at_300_k_w_per_m_k": 0.115, "along_x_y_and_z_at_300_k_w_per_m_k": [0.112, 0.111, 0.123], "by_temperature_w_per_m_k": {"100 K": 0.11, "150 K": 0.113, "200 K": 0.114, "250 K": 0.115, "300 K": 0.115, "400 K": 0.116, "500 K": 0.116, "600 K": 0.116}, "notes_on_the_results": {"cautions": ["In this cell, some interpolated modes away from Γ are imaginary, and are left out."]}}, "run_times": ["r²SCAN+rVV10 relaxation, perturbation theory and Allen–Feldman sums in our DFT code (100 atoms): 3,090 s on 16 vCPUs (AMD EPYC)."]}